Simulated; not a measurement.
{"formula": "NbIr", "space_group": "Pmma", "property": "surface energy and work function", "of": {"face": "(1 0 0)", "termination": "NbIr, with NbIr at 2.29 Å beneath it as cut"}, "method": {"name": "r²SCAN on a slab", "program": "dft", "known_error": "In our r²SCAN tests, work functions were 0.2 eV too low on average and up to 0.7 (37 faces of 16 crystals), and five elements' mean surface energies within 21% of measurement; compounds' are untested."}, "notes": ["The surface stress is rough: in our test on one face of a metal, it went from 0.8 to 1.9 N/m with the mesh and the thickness.", "The cut breaks 28.9 Nb–Ir (2.82 Å), 7.2 Ir–Ir (2.82 Å) and 7.2 Nb–Nb (2.86 Å) bonds per nm², for the two new faces together.", "The slab is bare and stoichiometric. A learned potential (PET-OMat) chose its cut and starting positions, from which r²SCAN relaxed it. A reconstruction may have been missed, and no other thickness was tried.", "The values leave out spin–orbit coupling.", "The remaining notes are on the crystal's structure and ground state.", "A real form can lie above another if it is made at high pressure or temperature. DFT can also misrank two forms, as r²SCAN puts rutile above anatase, and hcp Co above bcc."], "structure": {"cell": {"a": 13.749, "b": 2.858, "c": 4.844}, "sites": [["Nb", "2e", 0.25, 0, 0.0463], ["Nb", "4i", 0.085, 0, 0.6704], ["Ir", "2f", 0.25, 0.5, 0.5363], ["Ir", "4j", 0.0825, 0.5, 0.1733]], "relaxed_in": "r²SCAN", "starting_structure": "a calculated one from the Materials Project", "slab": {"atoms": 12, "thickness_A": 13.7, "surface_cell": {"a": 2.86, "b": 4.84, "gamma": 90.0}}}, "values": {"surface_energy_J_per_m2": 2.26, "work_function_eV": 4.23, "tensile_surface_stress_averaged_over_directions_N_per_m": 4.8, "outer_atoms_move_out_from_slab_middle_A": {"Nb": 0.13, "Ir": -0.17}}, "ground_state": {"method": "r²SCAN", "program": "dft", "energy_above_hull_meV_per_atom": 8, "magnetic_order": "none"}, "notes_on_the_results": {"notes": ["The remaining notes are on the crystal's structure and ground state.", "The crystal lies 8 meV per atom above another structure of this formula, in space group Cmcm."]}, "run_times": {"this_property": ["The learned potential PET-OMat, first guess at the structure, which DFT may not use (12 atoms): 7 s on 4 vCPUs (AMD EPYC).", "The learned potential PET-OMat, screening and relaxations of candidate slabs, 3 runs (at most 112 atoms): from 43 s (1 face) to 2.8 min (14 faces) on 16 vCPUs (Intel Xeon), summing to 4.2 min.", "r²SCAN relaxation in a fixed cell, 4 runs (cell with vacuum): from 16 s (12 atoms, 104 k-points, 7 steps) to 62 s (36 atoms, 39 k-points, 7 steps) on 16 vCPUs (AMD EPYC), summing to 2.7 min.", "r²SCAN single point, 7 runs: from 14 s (12 atoms, 228 k-points, cell with vacuum) to 78 s (36 atoms, 76 k-points, cell with vacuum) on 16 vCPUs (AMD EPYC), summing to 4.1 min.", "Together these used 3.0 vCPU-hours.", "These runs were for 4 cuts of its faces together."]}}